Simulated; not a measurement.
{"formula": "Ti3CrRu4", "space_group": "P4/mmm", "property": "orbital make-up of the electronic states", "method": {"name": "r²SCAN, with Löwdin's projections of the states", "program": "our DFT code", "known_error": "In our tests on 61 crystals, our DFT code and VASP agreed within 0.05 eV on a centre and 1 point on a share nine times in ten, but another choice of orbitals often changes a share by 10 to 60% of itself, and typically moves a centre by 0.1 eV, or by 0.3 for an early metal's d and 0.7 for a metal's p."}, "notes": ["Our DFT code projects the states on free atoms' orbitals, made orthogonal by Löwdin's method, and our own script averages over energy, so counts and shares are approximate.", "A shell's centre is the mean energy of the middle 80% of its filled states, over all its element's atoms, and its marks are the means around their 10% and 90% points. Its count includes its share of the bonds, so a formally empty shell has one too.", "Energies are from the Fermi level, and states are counted down to −12 eV, or −17 for Ti 3d and Cr 3d. A shell may have gaps between its marks, so its centre is a mean and needn't be a level. Weight in a distant band can pull a mark far out, and the centre too.", "Densities of states are of both spins, and are converged to about 5%, except beside narrow peaks and in dips. Those at the Fermi level are averaged over about 0.1 eV, so beside a steep edge they take in its tail.", "The rest of the states lies in shells that aren't named, such as most elements' outer s, or in no orbital, as between the atoms. Most metals' empty p shells aren't projected on, so their neighbours' counts and shares take in part of that weight.", "The remaining notes are on the crystal's structure and ground state.", "r²SCAN puts the magnetic metals Cr, Fe and Co too low in energy beside many of their compounds, so one that has been made can seem unstable, most of all where that element is among its competing phases.", "r²SCAN can give a metal moments that are too large, or that the real one lacks, and can choose the wrong order."], "structure": {"cell": {"a": 3.06, "c": 12.12}, "sites": [["Ti", "1a", 0, 0, 0], ["Ti", "2g", 0, 0, 0.2542], ["Cr", "1b", 0, 0, 0.5], ["Ru", "2h", 0.5, 0.5, 0.1264], ["Ru", "2h", 0.5, 0.5, 0.3769]], "relaxed_in": "r²SCAN", "starting_structure": "a calculated one from the Alexandria database"}, "values": {"filled_shells": {"Ti 3d": {"electrons_per_atom": 2.7, "centre_eV": -2.77, "lower_mark_eV": -4.6, "upper_mark_eV": -1.0}, "Cr 3d": {"electrons_per_atom": 4.8, "centre_eV": -2.43, "lower_mark_eV": -4.6, "upper_mark_eV": -0.5}, "Ru 4d": {"electrons_per_atom": 7.4, "centre_eV": -3.01, "lower_mark_eV": -4.6, "upper_mark_eV": -1.4}}, "states_at_the_fermi_level_per_eV_per_atom": 0.33, "mean_states_per_eV_per_atom_in_ranges_from_the_fermi_level": {"−1.5 to 0 eV": 0.66, "−0.3 to 0 eV": 0.34, "0 to 0.3 eV": 0.64, "0 to 1.5 eV": 1.15}, "shares_at_the_fermi_level_percent": {"Ru 4d": 30, "Cr 3d": 26, "Ti 3d": 25, "the rest": 19}, "states_at_the_fermi_level_per_eV_per_atom_of_its_element": {"Ti 3d": 0.22, "Cr 3d": 0.68, "Ru 4d": 0.19}}, "ground_state": {"method": "r²SCAN", "program": "our DFT code", "energy_above_hull_meV_per_atom": 51, "magnetic_order": "antiferromagnetic"}, "notes_on_the_results": {"notes": ["Within 1.5 eV of the Fermi level the density of states, per eV and atom and averaged over about 0.1 eV, is highest (2.18) at +1.10 eV. Within 1.5 eV of the Fermi level it is lowest (0.32) at −0.05 eV."]}, "run_times": {"this_property": ["Our DFT code, r²SCAN single point with density of states (16 atoms, 432 k-points, 2,541-point k-mesh for the density of states, spin-polarised): 1.8 min on 16 vCPUs (AMD EPYC)."]}}